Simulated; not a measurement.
{"formula": "NiS", "space_group": "R3m", "property": "relaxed structure and ground state", "method": {"name": "optB86b-vdW", "program": "VASP 6.6.1", "in_general": "The crystal is relaxed with density functional theory in VASP, a plane-wave PAW code, using optB86b-vdW, a nonlocal van der Waals functional, with spin. DFT starts from a learned potential's guess (PET-MAD or PET-OMat) where that lies near the starting structure, and from the starting structure too where the guess goes far. A few collinear magnetic orders are tried wherever a moment survives, and the relaxation keeps the starting symmetry unless such an order lowers it. All this is at 0 K, for perfectly ordered crystals, without zero-point energy, spin–orbit coupling or a Hubbard U. VASP gives the energies, forces and stresses, and our own optimiser moves the atoms and the cell, with the stress corrected for the finite cutoff."}, "structure": {"cell": {"a": 9.509, "c": 3.133}, "sites": [["Ni", "9b", 0.0879, 0.9121, 0], ["S", "9b", 0.221, 0.779, 0.1447]], "relaxed_in": "optB86b-vdW", "starting_structure": "a measured one from the Crystallography Open Database", "before_relaxation": {"space_group": "R3m", "cell": {"a": 9.607, "c": 3.143}, "sites": [["Ni", "9b", 0.0877, 0.9123, 0], ["S", "9b", 0.2211, 0.7789, 0.1421]]}}, "values": {"volume_Å3_per_atom": 13.63, "density_g_per_cm3": 5.53, "formation_energy_eV_per_atom": -0.438, "band_gap_eV": 0.0, "magnetic_order": "none"}, "measured": ["Measured at an unlisted temperature: a = 9.607 Å and c = 3.143 Å (Grice and Ferguson, The Canadian Mineralogist 12, 248, 1974; COD 9004078). The relaxed volume is 2.3% smaller. In the measured cell, the relaxed fractional coordinates put every atom within 0.01 Å of its measured place."], "notes_on_the_results": {"notes": ["Relaxed NiS: space group R3m, 6 atoms in the primitive cell, 13.63 Å³ per atom, 5.53 g/cm³", "Neighbours: Ni has 5 S (1 at 2.24, 2 at 2.26 and 2 at 2.35 Å) and 2 Ni at 2.51 Å. S has 5 Ni (1 at 2.24, 2 at 2.26 and 2 at 2.35 Å).", "Formation energy: −0.438 eV per atom, from ferromagnetic fcc Ni (space group Fm-3m) and orthorhombic S₈ (space group Fddd).", "Magnetism: no moments. No lower state came from starting with parallel or opposed spins.", "Band gap (optB86b-vdW): none, so it is a metal. The density of states at the Fermi level, averaged over about 0.1 eV, is 0.50 per eV per atom."]}, "run_times": {"this_calculation": ["VASP, optB86b-vdW single point, 11 runs: from 36 s (6 atoms, 350 k-points, spin-polarised, light settings) to 4.5 min (12 atoms, 180 k-points, spin-polarised, light settings) on 16 vCPUs, summing to 20 min.", "The learned potential PET-OMat, finite-difference Hessian to precondition DFT's relaxation (6 atoms): 10 s on 4 vCPUs (AMD EPYC).", "VASP, optB86b-vdW relaxation (6 atoms, 250 k-points, 4 steps): 2.4 min on 16 vCPUs (AMD EPYC).", "VASP, optB86b-vdW single point with band energies (6 atoms, 512 k-points, bands at 184 k-points): 2.2 min on 16 vCPUs (Intel Xeon).", "Together these used 6.6 vCPU-hours."]}}